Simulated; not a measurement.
{"formula": "Sr2TaMoO6", "space_group": "P2_1/c", "property": "relaxed structure and formation energy", "method": {"name": "r²SCAN+U (U = 2.7 eV on Mo)", "program": "dft", "known_error": "On oxides and halides with a U in our tests, it missed measured formation enthalpies by 0.03 eV per atom and volumes by 1% on average. Its competing phases and elements may have used any of our builds. Put on one zero, their energies agreed within 0.13 meV per atom in nine of ten, but about one magnetic run in fifty ended in another state."}, "notes": ["The values with spin–orbit coupling rest on a further run, with no atom moved and the spins started along c. All the others leave it out.", "The hull is built from a list of measured and predicted phases of these elements, in the same method. Most of those were relaxed by a learned potential and then loosely by DFT, which in a few left the potential's cell as it was.", "The energies of the metals with a U, and of O₂, F₂ and Cl₂, each have a shift that is fitted to measured formation enthalpies.", "A label such as O1 counts that element's sites, in the structure's order.", "The formation energy is relative to fcc Sr (ferromagnetic in r²SCAN, unlike the real metal; the moments lower that metal by about 8 meV per Sr atom), bcc Ta, Mo's fitted energy and O₂'s fitted energy.", "Our list of phases has no other structure of this formula, so none was compared.", "The gap in r²SCAN+U may be too narrow, but a U on Mo or W can also open a gap in a crystal that is really a metal.", "r²SCAN+U can choose the wrong magnetic order, or give one to a crystal that really has none."], "caution": "Some of these results are doubtful; see the notes after them.", "values": {"formation_energy_eV_per_atom": -3.1, "energy_above_hull_meV_per_atom": 0, "band_gap_eV": 2.16, "gap_is_direct": false, "least_direct_gap_eV": 2.57, "density_g_per_cm3": 6.93, "volume_Å3_per_atom": 13.13, "magnetic_order": "antiferromagnetic", "kind_of_order_is_decided_in_this_method": true, "net_moment_μB_per_formula_unit": 0.0, "formation_energy_with_spin_orbit_eV_per_atom": -3.099, "band_gap_with_spin_orbit_eV": 2.14, "dimensions_of_bonding": 3, "is_polar": false, "nearest_neighbours_Å": {"Ta–O": 1.98, "Mo–O": 2.11, "Sr–O": 2.54}, "neighbours": {"Sr": "10 O at 2.54 to 3.18 Å [2 more O at 3.28 to 3.29 Å]", "Ta": "6 O (4 at 1.98 and 2 at 1.99 Å) [TaO₆ octahedron]", "Mo": "6 O at 2.11 Å [MoO₆ octahedron]", "O1": "1 Ta at 1.99 Å, 1 Mo at 2.11 Å (Ta–O–Mo 160°) and 3 Sr (1 at 2.56, 1 at 2.79 and 1 at 2.83 Å)", "O2": "1 Ta at 1.98 Å, 1 Mo at 2.11 Å (Ta–O–Mo 160°) and 3 Sr (1 at 2.56, 1 at 2.79 and 1 at 2.83 Å)", "O3": "1 Ta at 1.98 Å, 1 Mo at 2.11 Å (Ta–O–Mo 161°) and 4 Sr (2 at 2.54 to 2.68 and 2 at 3.08 to 3.18 Å)"}, "shortest_distances_of_other_pairs_Å": {"Sr–Mo": 3.38, "Sr–Ta": 3.39}, "lowest_mixture_of_other_formulas": [{"formula": "Sr5Ta4O15", "space_group": "P-3c1", "share_of_atoms": 0.6, "formation_energy_eV_per_atom": -3.421, "structure_is_from": "the Materials Project"}, {"formula": "SrMoO3", "space_group": "P-1", "share_of_atoms": 0.375, "formation_energy_eV_per_atom": -2.637, "structure_is_from": "the Materials Project"}, {"formula": "Mo", "share_of_atoms": 0.025}], "energy_above_that_mixture_meV_per_atom": -59}, "structure": {"cell": {"a": 5.705, "b": 5.709, "c": 9.873, "beta": 125.22}, "sites": [["Sr", "4e", 0.2466, 0.0238, 0.7504], ["Ta", "2a", 0, 0, 0], ["Mo", "2d", 0.5, 0, 0.5], ["O", "4e", 0.1783, 0.2262, 0.4682], ["O", "4e", 0.2426, 0.7113, 0.4698], ["O", "4e", 0.3016, 0.0113, 0.2421]], "relaxed_in": "r²SCAN+U (U = 2.7 eV on Mo)", "before_relaxation": {"source": "a calculated one from the Alexandria database", "space_group": "P2_1/c", "cell": {"a": 5.766, "b": 5.791, "c": 9.983, "beta": 125.19}, "sites": [["Sr", "4e", 0.245, 0.0278, 0.7505], ["Ta", "2a", 0, 0, 0], ["Mo", "2d", 0.5, 0, 0.5], ["O", "4e", 0.1715, 0.2268, 0.4635], ["O", "4e", 0.2387, 0.7095, 0.4662], ["O", "4e", 0.3076, 0.015, 0.2407]]}}, "notes_on_the_results": {"notes": ["DFT reaches this structure both by itself and after a learned potential has taken the relaxation's first steps. No distortion of lower symmetry was looked for, except any that an order of spins or orbitals brings, so the crystal may be unstable against one.", "Through its 10 O, Sr shares faces with 2 Sr, 2 Ta and 2 Mo, edges with 4 Sr, 2 Ta and 2 Mo, and corners with 8 Sr. Through its 6 O, Ta shares faces with 4 Sr, edges with 4 Sr, and corners with 6 Mo. Through its 6 O, Mo shares faces with 4 Sr, edges with 4 Sr, and corners with 6 Ta.", "The lowest calculated mixture of competing phases rests on the fitted energy of Mo, with which that metal's compounds are usually off by 0.1 eV for each of its atoms, and seldom by over 0.3. Alloys and other metal-rich compounds of Mo are left out in r²SCAN+U, and one of them might lower the mixture.", "Occupations of the d shells' natural orbitals, out of 1 for each spin, with U = 2.7 eV on Mo: Mo, majority 0.98, 0.97 × 2, 0.29 × 2 and minority 0.26 × 2, 0.13 × 2, 0.12.", "The band gap is indirect, from the zone-boundary point k = (0.5, 0.5, 0) to Γ. The least direct gap lies at the zone-boundary point k = (0, 0, 0.5). Here k is in the reciprocal axes of the conventional cell."]}, "run_times": {"relaxation_and_ground_state": ["The learned potential PET-MAD, first guess at the structure, which DFT may not use (20 atoms): 15 s on 4 vCPUs (Intel Xeon).", "r²SCAN+U single point, 6 runs (20 atoms): from 14 s (36 k-points, light settings) to 21 s (36 k-points, spin-polarised) on 4 vCPUs (AMD EPYC), summing to 1.7 min.", "r²SCAN+U single point, 9 runs (spin-polarised): from 9 s (20 atoms, 36 k-points, light settings) to 27 s (20 atoms, 150 k-points) on 16 vCPUs (AMD EPYC), summing to 2.7 min.", "r²SCAN+U relaxation, 3 runs (20 atoms, spin-polarised): from 15 s (24 k-points, 5 steps) to 31 s (72 k-points, 7 steps) on 16 vCPUs (AMD EPYC), summing to 62 s.", "r²SCAN+U single point with band energies, 3 runs (20 atoms, spin-polarised): from 10 s (24 k-points, bands at 14 k-points) to 65 s (150 k-points, bands at 146 k-points) on 16 vCPUs (AMD EPYC), summing to 1.8 min.", "r²SCAN+U+SOC single point with band energies (20 atoms, 24 k-points, bands at 14 k-points): 26 s on 16 vCPUs (AMD EPYC).", "Together these used 1.7 vCPU-hours."]}}